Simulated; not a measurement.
{"formula": "Pt5Zn4Al", "space_group": "P4/mmm", "property": "orbital make-up of the electronic states", "method": {"name": "r²SCAN, with Löwdin's projections of the states", "program": "our DFT code", "known_error": "In our tests on 61 crystals, our DFT code and VASP agreed within 0.05 eV on a centre and 1 point on a share nine times in ten, but another choice of orbitals often changes a share by 10 to 60% of itself, and typically moves a centre by 0.1 eV, or by 0.3 for an early metal's d and 0.7 for a metal's p."}, "notes": ["Our DFT code projects the states on free atoms' orbitals, made orthogonal by Löwdin's method, and our own script averages over energy, so counts and shares are approximate.", "A shell's centre is the mean energy of the middle 80% of its filled states, over all its element's atoms, and its marks are the means around their 10% and 90% points. Its count includes its share of the bonds, so a formally empty shell has one too.", "In our tests against measurement (in arXiv:1505.05245 and arXiv:2007.11150), r²SCAN put the d states of Zn and Cd 1.6 to 3.2 eV too high.", "Energies are from the Fermi level, and states are counted down to −12 eV, or −17 for Zn 3d and Al 3p. A shell may have gaps between its marks, so its centre is a mean and needn't be a level. Weight in a distant band can pull a mark far out, and the centre too.", "Densities of states are of both spins, and are converged to about 5%, except beside narrow peaks and in dips. Those at the Fermi level are averaged over about 0.1 eV, so beside a steep edge they take in its tail.", "These states are calculated without spin–orbit coupling, which would split Pt 5d."], "caution": "Some of these results are doubtful; see the notes after them.", "structure": {"cell": {"a": 2.847, "c": 17.51}, "sites": [["Pt", "1a", 0, 0, 0], ["Pt", "2g", 0, 0, 0.1996], ["Pt", "2g", 0, 0, 0.4046], ["Zn", "2h", 0.5, 0.5, 0.0995], ["Zn", "2h", 0.5, 0.5, 0.298], ["Al", "1d", 0.5, 0.5, 0.5]], "relaxed_in": "r²SCAN", "starting_structure": "a calculated one from the Alexandria database"}, "values": {"filled_shells": {"Pt 5d": {"electrons_per_atom": 9.2, "centre_eV": -3.76, "lower_mark_eV": -6.5, "upper_mark_eV": -1.8}, "Zn 3d": {"electrons_per_atom": 10.0, "centre_eV": -7.53, "lower_mark_eV": -8.0, "upper_mark_eV": -6.4}, "Al 3p": {"electrons_per_atom": 2.3, "centre_eV": -5.38, "lower_mark_eV": -9.2, "upper_mark_eV": -1.2}}, "states_at_the_fermi_level_per_eV_per_atom": 0.21, "mean_states_per_eV_per_atom_in_ranges_from_the_fermi_level": {"−1.5 to 0 eV": 0.27, "−0.3 to 0 eV": 0.21, "0 to 0.3 eV": 0.21, "0 to 1.5 eV": 0.28}, "shares_at_the_fermi_level_percent": {"Pt 5d": 40, "Al 3p": 10, "Zn 3d": 1, "the rest": 49}, "states_at_the_fermi_level_per_eV_per_atom_of_its_element": {"Pt 5d": 0.16, "Zn 3d": 0.007, "Al 3p": 0.21}}, "ground_state": {"method": "r²SCAN", "program": "our DFT code", "energy_above_hull_meV_per_atom": 8, "magnetic_order": "none"}, "notes_on_the_results": {"notes": ["Within 1.5 eV of the Fermi level the density of states, per eV and atom and averaged over about 0.1 eV, is highest (0.49) at the lower end of that range. Within 1.5 eV of the Fermi level it is lowest (0.21) at −0.15 eV.", "The rest of the states lies in shells that aren't named, such as most elements' outer s, or in no orbital, as between the atoms. At the Fermi level it is so large that the named shells are a poor description. Most metals' empty p shells aren't projected on, so their neighbours' counts and shares take in part of that weight."]}, "run_times": {"this_property": ["Our DFT code, r²SCAN single point with density of states (10 atoms, 432 k-points, 2,116-point k-mesh for the density of states): 17 s on 16 vCPUs (AMD EPYC)."]}}